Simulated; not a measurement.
{"material": "amorphous SiO₂/largely crystalline HfO₂ with an oxide layer of 75% Al and 25% Ag", "family": "dipole layers between amorphous silica and largely crystalline hafnia", "design": {"dopant": "Al", "codopant": "Ag", "share": 25}, "added_cations_1e14_per_cm2": {"Ag": 1.81, "Al": 5.44}, "method": "Learned potentials made this structure. NEP89 quenched the two films, and PET-MAD relaxed them, and then, with every mass set to 25 u, melted the middle of the stack at 5000 K, held it at 3200 K for 4.5 ps, cooled it to 1400 K in 9 ps and then to 100 K, and relaxed it. r²SCAN at 500 eV (PAW, Γ point, dipole correction) then relaxed it for up to 12 steps, towards 0.12 eV/Å. Atoms tagged 0 stayed where the potentials put them, and those tagged 2 moved as one body. The undoped stacks' and crystalline oxides' values were calculated beforehand in the DFT code, with the same PAW files. A threshold shift is the vacuum step of a blank, which is the same stack with a layer of HfO₂, less this stack's.", "check_against_measurements": "This method missed its check: for six elements, differences between mean shifts were 0.32 V off, where 0.25 was allowed and predicting no change gives 0.44. That supports a large change's direction, and not its size. The other quantities are unchecked. No measured shift was compared for Ag. Measured with Al alone, in other stacks: +40 mV for each 10¹⁴/cm² (Suarez-Segovia et al., IEEE Electron Device Letters), and +0.12 V for 0.56 nm of its oxide (Zheng et al., IEEE Transactions on Electron Devices, 2022).", "limits": "There is no silicon channel, gate metal or fixed charge, and the layer was put at the interface by hand. The potentials have no explicit long-range electrostatics. PET-MAD's energies favour large dipoles more than r²SCAN's do, so it probably exaggerates differences between layers. The slab's free faces can set its gap. The melt's height is fixed by an assumed volume for each oxide, which the added thickness mostly repeats.", "note": "This is one small glass. Its step scatters from glass to glass by 0.6 to 1.2 V, depending on the layer, so only the mean of many is a prediction. A state's shares are as the DFT code divides it among the atoms, and another division would give other shares.", "zero_of_the_shifts": "The blank only adds HfO₂ to HfO₂, which should shift nothing, yet its vacuum step lies 0.26 ± 0.05 V from that of the stack with no layer, for an unknown cause. So the zero of these shifts is unsure by about that much, and those from the blank were mostly more negative than the measured ones.", "threshold_shift_of_all_cells_V": {"mean": -0.353, "standard_error": 0.078, "cells": 125, "mean_from_the_stack_with_no_layer": -0.095}, "r2SCAN": {"vacuum_step_hafnia_less_silica_eV": 1.017, "slab_gap_eV": 2.062, "highest_filled_state_shares": {"Si": 0.0, "O": 0.47, "Hf": 0.01, "Al": 0.02, "Ag": 0.49}, "lowest_empty_state_shares": {"Si": 0.1, "O": 0.5, "Hf": 0.0, "Al": 0.0, "Ag": 0.4}, "threshold_shift_V": -2.265, "largest_force_left_eV_per_angstrom": 0.062, "dopants": {"Ag": {"effective_coordination_number": 4.09, "oxygen_bond_angstrom": 2.412, "share_of_its_oxygens_on_Si": 0.8, "share_of_its_oxygens_on_Hf": 0.1}, "Al": {"effective_coordination_number": 3.98, "oxygen_bond_angstrom": 1.773, "share_of_its_oxygens_on_Si": 0.35, "share_of_its_oxygens_on_Hf": 0.65}}, "Si_O_Si_bridges": 43, "oxygens_on_one_Si": 10, "O_O_bonds": 0}, "structure_from_the_learned_potentials": {"cell_angstrom": [10.5, 10.5, 29.0], "elements": "Si O O O O O O Si O Si O O Si O Si Si O O O O O O O Si O Si Si Si O Si O O Si O Si O O O Si Si O O O O O O Si Si O O O O O O Si Si O O O O O Si Si O O O O Si O Si O Si Hf O O Hf O O Hf Hf Hf O O Hf O O Hf O O O O O O Hf Hf O O Hf O O O O O O O O Hf O O Hf O O Hf Hf O O Hf O O O O O O Hf O Hf O O O Hf O O O Hf Hf Hf Hf O O O O O Hf Hf O O O O Al O Al Al O Ag O Al Al Al Ag O O O", "tags": "111010101010111010011001010101100011111010010110000111001101001101000001211112221112221121212212111211121112221221221211222121111212212121212222111111111111111111", "positions_angstrom": [[7.592, 3.545, 13.691], [1.694, 6.175, 17.607], [1.928, 6.728, 12.108], [4.388, 4.452, 6.358], [3.015, 8.483, 13.772], [7.135, 4.186, 6.291], [2.94, 4.554, 11.101], [8.097, 5.47, 6.666], [6.247, 4.166, 14.264], [2.338, 1.19, 6.102], [6.704, 1.518, 10.003], [5.652, 2.505, 7.735], [5.455, 7.486, 9.958], [6.869, 6.668, 10.178], [3.568, 10.333, 17.613], [0.326, 8.301, 8.727], [7.866, 9.514, 11.686], [5.387, 7.601, 8.336], [7.51, 8.94, 7.269], [5.662, 0.586, 12.1], [5.723, 6.799, 15.295], [2.685, 3.723, 8.07], [7.8, 0.941, 7.86], [9.214, 4.649, 11.6], [9.202, 10.196, 5.714], [6.231, 1.972, 11.51], [0.176, 9.542, 6.045], [0.631, 7.254, 11.32], [9.549, 5.746, 5.966], [3.584, 3.101, 11.404], [10.33, 8.553, 11.968], [5.148, 8.707, 6.074], [6.307, 1.23, 8.507], [0.181, 9.492, 7.659], [0.132, 1.847, 10.978], [8.547, 4.76, 13.05], [9.423, 8.614, 9.582], [4.149, 6.755, 10.533], [7.296, 5.325, 9.409], [5.132, 10.328, 6.33], [3.269, 7.433, 16.008], [1.743, 5.409, 6.13], [5.978, 4.854, 8.572], [10.1, 5.972, 11.175], [0.517, 6.892, 7.937], [3.22, 2.107, 10.093], [3.37, 5.997, 11.753], [0.481, 6.482, 6.363], [0.49, 7.967, 5.577], [2.345, 2.781, 5.645], [3.814, 0.568, 5.785], [5.576, 8.903, 10.704], [1.321, 7.977, 9.972], [10.009, 3.246, 11.483], [2.765, 4.144, 6.5], [6.256, 7.944, 7.005], [8.017, 4.385, 10.484], [5.911, 8.918, 13.426], [8.501, 5.274, 8.242], [5.192, 3.173, 11.288], [6.557, 0.323, 5.667], [7.849, 10.387, 6.598], [6.267, 9.572, 12.026], [9.72, 0.516, 10.688], [1.267, 0.123, 5.473], [0.748, 2.338, 9.506], [5.297, 0.058, 7.956], [2.272, 2.344, 8.816], [1.971, 1.234, 7.686], [5.749, 4.013, 7.181], [7.004, 6.656, 6.386], [9.308, 9.449, 10.998], [10.008, 2.17, 23.092], [5.222, 8.075, 17.682], [7.276, 3.876, 19.89], [0.92, 5.512, 19.395], [6.908, 5.446, 17.764], [3.61, 3.919, 23.519], [2.167, 7.417, 21.997], [4.758, 5.667, 23.085], [1.734, 4.556, 16.036], [4.222, 10.112, 16.147], [0.861, 6.316, 15.178], [10.006, 5.669, 23.101], [6.008, 5.668, 21.5], [6.05, 0.417, 23.466], [1.185, 2.272, 19.188], [2.113, 3.948, 19.949], [8.858, 7.42, 23.527], [1.527, 7.443, 19.919], [8.861, 0.426, 23.527], [7.741, 2.154, 17.962], [8.859, 3.918, 23.522], [4.756, 9.164, 23.091], [1.11, 9.393, 19.384], [0.757, 9.162, 21.515], [8.635, 7.303, 15.954], [8.65, 4.234, 18.214], [10.146, 3.708, 19.402], [0.801, 3.921, 23.465], [6.85, 7.357, 19.819], [3.559, 4.655, 15.474], [2.919, 8.941, 18.327], [3.285, 9.166, 21.703], [2.161, 0.541, 19.955], [0.861, 8.839, 15.755], [6.123, 9.121, 19.242], [8.537, 2.17, 21.703], [0.801, 0.419, 23.465], [7.423, 7.419, 21.994], [3.998, 6.244, 19.016], [3.609, 7.417, 23.518], [10.008, 9.168, 23.102], [5.651, 5.388, 19.428], [8.536, 9.171, 21.716], [3.282, 5.668, 21.702], [8.777, 0.32, 18.004], [0.764, 2.168, 21.51], [7.47, 9.23, 17.706], [10.184, 8.978, 18.031], [0.756, 5.672, 21.513], [3.288, 2.166, 21.708], [6.05, 3.924, 23.466], [6.151, 2.149, 19.318], [3.61, 0.415, 23.522], [4.607, 8.589, 14.916], [3.234, 2.636, 12.879], [4.902, 3.563, 18.971], [4.787, 0.387, 18.619], [7.424, 0.42, 21.999], [9.657, 6.084, 18.432], [8.535, 5.67, 21.712], [6.049, 7.414, 23.461], [10.35, 7.288, 16.804], [7.421, 3.92, 21.993], [6.912, 7.204, 16.847], [4.756, 2.167, 23.098], [7.267, 0.303, 19.795], [6.01, 2.174, 21.515], [8.4, 2.614, 14.692], [0.8, 7.42, 23.475], [6.01, 9.163, 21.508], [2.172, 3.917, 21.993], [2.173, 0.416, 21.994], [1.14, 1.398, 12.102], [1.777, 0.634, 14.576], [2.078, 0.545, 17.428], [10.216, 0.714, 19.26], [3.397, 7.276, 17.765], [0.862, 3.17, 14.675], [1.047, 0.101, 16.008], [1.916, 7.702, 14.893], [4.258, 5.894, 13.056], [2.217, 9.932, 12.393], [7.406, 2.521, 12.407], [1.791, 2.049, 13.643], [4.936, 5.262, 14.551], [9.859, 2.644, 15.558], [9.104, 2.793, 8.627], [9.724, 4.05, 16.59], [1.622, 3.233, 17.502], [9.989, 0.998, 16.384]]}, "structure_after_r2SCAN": {"cell_angstrom": [10.5, 10.5, 29.0], "elements": "Si O O O O O O Si O Si O O Si O Si Si O O O O O O O Si O Si Si Si O Si O O Si O Si O O O Si Si O O O O O O Si Si O O O O O O Si Si O O O O O Si Si O O O O Si O Si O Si Hf O O Hf O O Hf Hf Hf O O Hf O O Hf O O O O O O Hf Hf O O Hf O O O O O O O O Hf O O Hf O O Hf Hf O O Hf O O O O O O Hf O Hf O O O Hf O O O Hf Hf Hf Hf O O O O O Hf Hf O O O O Al O Al Al O Ag O Al Al Al Ag O O O", "tags": "111010101010111010011001010101100011111010010110000111001101001101000001211112221112221121212212111211121112221221221211222121111212212121212222111111111111111111", "positions_angstrom": [[7.836, 3.419, 13.685], [2.106, 5.968, 17.613], [2.056, 6.711, 12.09], [4.388, 4.452, 6.358], [3.337, 8.338, 13.81], [7.135, 4.186, 6.291], [3.064, 4.527, 11.095], [8.097, 5.47, 6.666], [6.472, 3.978, 14.266], [2.338, 1.19, 6.102], [6.761, 1.477, 9.995], [5.652, 2.505, 7.735], [5.52, 7.495, 9.962], [6.924, 6.66, 10.156], [3.953, 10.152, 17.648], [0.326, 8.301, 8.727], [7.972, 9.537, 11.68], [5.387, 7.601, 8.336], [7.51, 8.94, 7.269], [5.762, 0.559, 12.127], [6.069, 6.611, 15.257], [2.685, 3.723, 8.07], [7.8, 0.941, 7.86], [9.335, 4.629, 11.59], [9.202, 10.196, 5.714], [6.341, 1.934, 11.526], [0.176, 9.542, 6.045], [0.75, 7.232, 11.31], [9.549, 5.746, 5.966], [3.72, 3.071, 11.354], [10.428, 8.514, 11.961], [5.148, 8.707, 6.074], [6.307, 1.23, 8.507], [0.181, 9.492, 7.659], [0.254, 1.799, 11.043], [8.692, 4.71, 13.045], [9.446, 8.601, 9.59], [4.246, 6.751, 10.572], [7.323, 5.299, 9.414], [5.132, 10.328, 6.33], [3.631, 7.237, 16.013], [1.743, 5.409, 6.13], [5.978, 4.854, 8.572], [10.222, 5.944, 11.151], [0.517, 6.892, 7.937], [3.309, 2.112, 10.03], [3.5, 5.951, 11.788], [0.481, 6.482, 6.363], [0.49, 7.967, 5.577], [2.345, 2.781, 5.645], [3.814, 0.568, 5.785], [5.682, 8.916, 10.688], [1.366, 7.979, 9.939], [10.113, 3.213, 11.486], [2.765, 4.144, 6.5], [6.256, 7.944, 7.005], [8.11, 4.382, 10.478], [6.123, 8.828, 13.405], [8.501, 5.274, 8.242], [5.332, 3.154, 11.243], [6.557, 0.323, 5.667], [7.849, 10.387, 6.598], [6.382, 9.55, 12.03], [9.848, 0.48, 10.695], [1.267, 0.123, 5.473], [0.806, 2.309, 9.552], [5.297, 0.058, 7.956], [2.272, 2.344, 8.816], [1.971, 1.234, 7.686], [5.749, 4.013, 7.181], [7.004, 6.656, 6.386], [9.408, 9.427, 11.017], [10.463, 1.924, 23.106], [5.606, 7.907, 17.628], [7.712, 3.651, 19.907], [1.374, 5.265, 19.413], [7.314, 5.238, 17.772], [4.065, 3.673, 23.533], [2.623, 7.171, 22.011], [5.214, 5.421, 23.099], [2.067, 4.368, 16.064], [4.575, 9.962, 16.162], [1.212, 6.15, 15.207], [10.462, 5.423, 23.115], [6.463, 5.422, 21.514], [6.505, 0.171, 23.48], [1.607, 2.036, 19.208], [2.562, 3.701, 19.958], [9.314, 7.174, 23.542], [1.99, 7.2, 19.922], [9.317, 0.18, 23.541], [8.179, 1.936, 17.991], [9.315, 3.672, 23.536], [5.212, 8.918, 23.105], [1.521, 9.154, 19.425], [1.213, 8.916, 21.53], [9.014, 7.092, 15.987], [9.07, 4.036, 18.274], [10.577, 3.477, 19.42], [1.256, 3.675, 23.479], [7.245, 7.122, 19.794], [3.873, 4.459, 15.46], [3.302, 8.744, 18.314], [3.741, 8.92, 21.717], [2.594, 0.287, 19.961], [1.232, 8.685, 15.8], [6.54, 8.897, 19.239], [8.992, 1.924, 21.717], [1.257, 0.173, 23.48], [7.878, 7.173, 22.008], [4.451, 6.036, 18.98], [4.065, 7.171, 23.532], [10.464, 8.922, 23.117], [6.073, 5.155, 19.451], [8.992, 8.925, 21.73], [3.737, 5.422, 21.716], [9.183, 0.089, 18.051], [1.22, 1.922, 21.524], [7.878, 8.999, 17.708], [10.574, 8.755, 18.082], [1.211, 5.426, 21.528], [3.744, 1.92, 21.723], [6.506, 3.678, 23.48], [6.595, 1.923, 19.343], [4.066, 0.169, 23.536], [4.941, 8.424, 14.975], [3.416, 2.541, 12.809], [5.346, 3.324, 18.998], [5.193, 0.157, 18.646], [7.88, 0.174, 22.013], [10.098, 5.861, 18.469], [8.99, 5.424, 21.727], [6.505, 7.168, 23.476], [10.711, 7.09, 16.859], [7.876, 3.674, 22.008], [7.274, 6.981, 16.837], [5.212, 1.921, 23.112], [7.711, 0.056, 19.794], [6.466, 1.928, 21.529], [8.741, 2.486, 14.596], [1.256, 7.174, 23.489], [6.466, 8.917, 21.523], [2.627, 3.671, 22.007], [2.629, 0.17, 22.009], [1.266, 1.312, 12.144], [2.117, 0.505, 14.577], [2.474, 0.39, 17.445], [10.643, 0.482, 19.277], [3.784, 7.072, 17.772], [1.142, 3.024, 14.683], [1.425, -0.053, 16.032], [2.26, 7.536, 14.939], [4.424, 5.763, 13.058], [2.398, 9.794, 12.512], [7.578, 2.446, 12.361], [2.042, 1.922, 13.651], [5.2, 5.128, 14.534], [10.153, 2.462, 15.566], [9.061, 2.696, 8.852], [10.047, 3.854, 16.596], [1.97, 3.052, 17.518], [10.348, 0.819, 16.383]]}, "run_times": ["melt and quench of 2 cells with the learned potential PET-MAD, 64 runs (162 atoms): 2,179 to 6,500 s each on 4 vCPUs (AMD EPYC, Intel Xeon).", "r²SCAN relaxation, 127 runs (162 atoms): 92 to 948 s each on 16 vCPUs (AMD EPYC, Intel Xeon).", "HSE06 single point, 4 runs (162 atoms): 328 to 1,134 s each on 16 vCPUs (AMD EPYC, Intel Xeon)."]}